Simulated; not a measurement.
{"property": "core-level binding energies and their shifts (XPS)", "surface": "hydroxylated α-Al₂O₃(1-102), with 4.1 terminal OH and 4.1 bridging OH per nm²", "species": "HCl (hydrogen chloride), after a reaction on the surface. It is split into Cl (bonded to the surface's Al) and H (bonded to the surface's O). Within the adsorbate 1 Cl–H bond opened. Within the slab 1 Al–O bond opened and 1 Al–O bond formed.", "structure_from": "r²SCAN+rVV10 in our DFT code relaxed it, after a search with a learned potential. That search was for the whole adsorbate and met this product on the way, so other products may lie lower, and the barrier to it wasn't calculated. In that functional it lies at -2.12 eV from the clean slab and the free adsorbate.", "series": ["Core levels of the products of the adsorption of the hydrides of Si, P, S and Cl on hydroxylated α-Al₂O₃(1-102), with 4.1 terminal OH and 4.1 bridging OH per nm², changing the element", "Core levels of the products of the adsorption of the hydrogen halides on hydroxylated α-Al₂O₃(1-102), with 4.1 terminal OH and 4.1 bridging OH per nm², changing the halogen", "Core levels of the products of the adsorption of HCl on hydroxylated Al₂O₃, changing its form and face", "Core levels of the products of the adsorption of HCl on α-Al₂O₃(1-102), changing how the surface is ended"], "slab": "The slab was cut from the bulk crystal, with 3 layers of five planes, of which the lowest is held. Water was split on it, at places that were sought with the learned potential PET-MAD and ranked in r²SCAN+rVV10. Its back has the same ending, which is held too. Here its cell has 21 H, 100 O, 60 Al and Cl in all, on 1.22 nm², which makes 0.82 of the added species per nm². The clean face is metastable, as a rearranged form of a slab of 180 atoms lies about 0.3 eV lower in r²SCAN+rVV10.", "definition": "A binding energy is the energy that takes one electron out of that atom's core shell, with the other electrons relaxed and the nuclei held, as in the main line of an X-ray photoelectron spectrum (XPS). It counts from the clean face's vacuum level, with the substrate's own lines held where they are on the clean face, as spectra are aligned in practice. A measured spectrum counts from the sample's Fermi level, and so lies several eV lower, so it's the distances between the lines here, the substrate's included, that compare with one. A shift is this line less the other, so that a positive one is a higher binding energy. Its initial-state part is the change in the depth of the shell's Kohn–Sham level without a hole, and its final-state part is the rest, which is negative where the hole is better screened. Satellites, multiplets and vibrations are left out.", "method": "Plane-wave PAW DFT in VASP 6.6.1, in r²SCAN, HSE06 and PBEsol, all on that one structure, with a cutoff of 450 eV, real-space projectors, Gaussian smearing of 0.05 eV, the Γ point, and the Coulomb kernel cut off across the vacuum. The PAW files are H, O, Al_GW and Cl_GW. Each energy is the difference of two self-consistent total energies, with and without the hole (ΔSCF). The hole is spherical and has no spin, and the rest of the core is frozen. The runs have no spin. The electron leaves the slab. Our own classical correction turns the thin slab, with a hole in every cell, into a thick solid with one hole. It treats the hole as a charge in a layered dielectric (after Komsa and Pasquarello, Phys. Rev. Lett. 110, 095505, 2013), whose permittivity is the slab's own answer to a field in r²SCAN. With a hole the bands' fillings are held, with few or no empty bands, so VASP's warnings of too few bands and of their order are expected. The energy is minimised until a step gains under 3 meV, or for at most 16 steps (twice, if those still gain over 30), in PBEsol from the ground state's orbitals, and then in each other functional from the last one's. That aims at the state which grows out of the ground state, though where the hole pulls an empty level down, electrons can drift into it. Charges are Bader's, from critic2, and count the hole's own. They're only a rough guide to a shift, since a hole makes its atom's basin swell, and the border between two atoms of one element moves easily. So a species' gain of Bader electrons overstates what the hole draws from the slab, most of all where its atom is bonded to the surface. A bond here is a distance within about 0.4 Å of the sum of two covalent radii.", "scale": "The calculation gives only differences, so each functional is made to match one measured line of each element, which no shift depends on: Cl 2p3/2 at 207.39 eV in HCl gas (as given by Beach, 1985); Al 2p3/2 at 72.7 eV from the Fermi level in aluminium (as given by Preobrajenski et al., 2021), with HSE06 made to match r²SCAN on AlCl3 gas instead; O 1s at 539.9 eV in H2O gas (as given by Ozaki et al., 2016). ", "known_errors": "Our lab check was on OH, water and small molecules on oxides, half of them on TiO₂. r²SCAN missed 14 measured shifts between two lines of one element in one sample by 0.30 eV on average, or 11% of their mean size (HSE06 by 0.31 eV and PBEsol by 0.29 eV), and by 1.1 at most, and had the right sign in 14 of the 14 of 0.2 eV or more. It missed 4 distances between lines of unlike elements by 0.34 eV on average, or 0.16% (HSE06 by 0.26 eV and PBEsol by 0.53 eV), and by 0.5 at most. That met our own marks. It had no case like this one, with such a species on this sort of substrate, so these values' errors may be larger. The scale of Al is set in a metallic crystal, and carries over to other materials less well. On such scales r²SCAN's binding energies of gases were off from measurements by -0.1 to +0.1 eV for Sn, -1.2 to -0.3 eV for Ti, -1.1 to -0.3 eV for Cr, +0.3 to +0.4 eV for Fe and +0.2 to +0.9 eV for Co (at most 0.3%), and no other element was tested. A distance between such a line and another element's has that error too, and shifts between like compounds should be surer. On the molecules by which we chose the PAW files, r²SCAN's shifts differed on average from those of all-electron PySCF, whose whole core relaxes, by 0.09 eV for Cl (3%; 7 molecules; 0.03 eV in the final-state part alone), 0.15 eV for Al (6%; 6 molecules; 0.09 eV in the final-state part alone) and 0.03 eV for O (2%; 8 molecules; 0.05 eV in the final-state part alone). In tests on a few insulators and semiconductors, a line moved by 0.03 eV on average and 0.16 at most with the holes twice as far apart, at the same coverage (21 holes, in PBEsol); by 0.03 eV on average and 0.10 at most with a thicker slab (9 holes, in PBEsol); by 0.01 eV on average and 0.08 at most with a finer k-mesh (15 holes, in PBEsol); by 0.03 eV on average and 0.13 at most with a cutoff of 600 eV and exact projectors (9 holes, in r²SCAN). Between our thin slabs of one compound, the distance of the substrate's own lines from each other varies by up to about 0.4 eV (0.7 in SrTiO₃). No shift of a surface species from a free molecule was checked against measurements, and such a one also has the error of the face's vacuum level. The lines are for this coverage, and include the field of the species in the other cells. In three PBEsol tests outside metals, a quarter of the coverage moved a line by 0.14 to 0.37 eV, or 14 to 27% of the species' change to the vacuum level. A line also depends on its structure: bonds 0.02 Å shorter moved one molecule's Hf 4f by 0.22 eV.", "substrate": {"about": "Its own lines are of a hole on one atom near the clean slab's middle, which is only 6 Å under its outermost atoms, moved by their initial-state shifts to the mean of that element's atoms there.", "binding_energy_eV": {"Al 2p3/2": {"r²SCAN": 78.97, "HSE06": 78.89, "PBEsol": 78.68}, "O 1s": {"r²SCAN": 535.82, "HSE06": 535.76, "PBEsol": 535.87}}, "electronic_permittivity_in_the_slab's_middle_in_r²SCAN": 3.1, "change_of_the_vacuum_level_from_the_clean_face's_in_r²SCAN_eV": 0.13}, "lines": [{"line": "Cl 2p3/2", "atom": "Cl1", "which_is": "Cl, bonded to Al of the surface", "atoms_like_it_with_itself": 1, "bond_lengths_ang": {"surface Al": [2.25]}, "hydrogen_bonds": ["accepted from O, 2.08 Å from the H"], "height_over_the_clean_face's_outermost_heavy_atom_ang": 0.5, "binding_energy_eV": {"r²SCAN": 203.46, "HSE06": 203.43, "PBEsol": 203.46}, "shifts": [{"from": "free HCl's Cl bonded to H", "eV": {"r²SCAN": -3.93, "HSE06": -3.96, "PBEsol": -3.93}, "initial-state_part_in_r²SCAN_eV": -1.83, "final-state_part_in_r²SCAN_eV": -2.1}], "in_r²SCAN": {"bader_charge_without_and_with_the_hole_e": [-0.82, 0.01], "species'_gain_of_bader_electrons_with_the_hole": 0.17, "correction_for_the_hole's_images_already_included_eV": 2.94}}, {"line": "Al 2p3/2", "atom": "Al2", "which_is": "surface Al bonded to 5 O, and to Cl of the species", "atoms_like_it_with_itself": 1, "bond_lengths_ang": {"O": [1.84, 1.9, 1.96, 1.97, 2.07], "species Cl": [2.25]}, "height_over_the_clean_face's_outermost_heavy_atom_ang": -1.6, "binding_energy_eV": {"r²SCAN": 79.41, "HSE06": 79.35, "PBEsol": 79.1}, "shifts": [{"from": "the substrate's own line", "eV": {"r²SCAN": 0.44, "HSE06": 0.46, "PBEsol": 0.42}, "initial-state_part_in_r²SCAN_eV": 0.33, "final-state_part_in_r²SCAN_eV": 0.11}], "in_r²SCAN": {"bader_charge_without_and_with_the_hole_e": [2.5, 2.88], "correction_for_the_hole's_images_already_included_eV": 2.74}}, {"line": "O 1s", "atom": "O3", "which_is": "surface O bonded to 2 H and Al", "atoms_like_it_with_itself": 1, "bond_lengths_ang": {"H": [0.97, 1.03], "Al": [1.92]}, "hydrogen_bonds": ["accepted from O, 2.29 Å from the H", "donated to O, 1.52 Å from the H"], "height_over_the_clean_face's_outermost_heavy_atom_ang": 0.1, "binding_energy_eV": {"r²SCAN": 539.0, "HSE06": 538.98, "PBEsol": 538.89}, "shifts": [{"from": "the substrate's own line", "eV": {"r²SCAN": 3.18, "HSE06": 3.22, "PBEsol": 3.02}, "initial-state_part_in_r²SCAN_eV": 1.96, "final-state_part_in_r²SCAN_eV": 1.22}], "in_r²SCAN": {"bader_charge_without_and_with_the_hole_e": [-1.45, -0.87], "correction_for_the_hole's_images_already_included_eV": 2.91}}, {"line": "Al 2p3/2", "atom": "Al4", "which_is": "surface Al bonded to 6 O", "atoms_like_it_with_itself": 1, "bond_lengths_ang": {"O": [1.78, 1.85, 1.92, 1.97, 1.98, 1.99]}, "height_over_the_clean_face's_outermost_heavy_atom_ang": -1.7, "binding_energy_eV": {"r²SCAN": 79.21, "HSE06": 79.16, "PBEsol": 78.92}, "shifts": [{"from": "the substrate's own line", "eV": {"r²SCAN": 0.24, "HSE06": 0.27, "PBEsol": 0.25}, "initial-state_part_in_r²SCAN_eV": 0.0, "final-state_part_in_r²SCAN_eV": 0.24}], "in_r²SCAN": {"bader_charge_without_and_with_the_hole_e": [2.51, 2.97], "correction_for_the_hole's_images_already_included_eV": 2.71}}], "agreement_of_the_functionals": {"shifts_whose_sign_they_agree_on": 4, "shifts_whose_sign_they_disagree_on": 0, "their_mean_span": "0.07 eV, or 4% of the shifts' mean size"}, "clean_face's_top_atoms'_binding_energies_in_r²SCAN_eV": ["O bonded to H and Al, 0.0 Å deep: 536.35", "Al bonded to 6 O, 1.5 Å deep: 79.19", "O bonded to H and 3 Al, 1.3 Å deep: 537.24", "Al bonded to 5 O, 1.8 Å deep: 79.44", "O bonded to 3 Al, 1.4 Å deep: 534.99", "O bonded to 4 Al, 2.3 Å deep: 535.87", "Al bonded to 6 O, 3.1 Å deep: 79.00", "O bonded to 4 Al, 3.5 Å deep: 535.55", "O bonded to 4 Al, 3.5 Å deep: 536.12"], "structure": {"about": "In Å, with z along the outward normal. The atoms with lines are numbered, and the rest of the species and the slab's nearest atoms follow.", "cell_ang": [[10.798, 0.0, 0.0], [0.674, 11.272, 0.0], [0.0, 0.0, 24.0]], "atoms": ["Cl1 0.00 0.00 0.00", "Al2 0.67 -0.61 -2.06", "O3 2.09 -4.22 -0.37", "Al4 1.56 -3.88 -2.18", "H 1.42 -3.83 0.21", "H 2.09 -5.24 -0.23", "O 0.56 -2.44 -1.90", "O 3.07 -3.08 -2.89", "O 2.55 -0.59 -1.81", "O -1.12 -0.81 -2.84", "O 2.31 -5.58 -2.83", "O 0.55 1.20 -2.81", "O 0.72 -3.99 -3.97", "O 0.03 -5.12 -1.83", "O 1.14 -1.24 -3.98", "H -1.39 1.10 -1.09", "H 3.83 -2.79 0.09", "H 0.30 -5.78 -1.17", "O 1.84 -6.73 -0.46", "H 2.98 -1.24 -1.15", "Al -0.33 -2.51 -3.56", "Al 0.50 -5.87 -3.64", "Al 3.81 -4.72 -3.58", "Al 2.94 -1.41 -3.65", "Al -1.26 0.86 -3.65", "O 4.16 -2.14 -0.53", "O -1.69 1.70 -1.82", "O 4.76 -4.69 -1.89"]}, "run_times": ["the ground state of a slab in VASP, in PBEsol and then r²SCAN and then HSE06, with its answer to a field (182 atoms): 1,249 s on 16 vCPUs (Intel Xeon).", "a core hole of a slab in VASP, in PBEsol and then r²SCAN and then HSE06, 4 runs (182 atoms): 694 to 1,478 s each on 16 vCPUs (AMD EPYC, Intel Xeon)."]}